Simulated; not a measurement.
{"material": "amorphous SiO₂/largely crystalline HfO₂ with an oxide layer of 50% Gd and 50% Nb", "family": "dipole layers between amorphous silica and largely crystalline hafnia", "design": {"dopant": "Nb", "codopant": "Gd", "share": 50}, "added_cations_1e14_per_cm2": {"Gd": 3.63, "Nb": 3.63}, "method": "Learned potentials made this structure. NEP89 quenched the two films, and PET-MAD relaxed them, and then, with every mass set to 25 u, melted the middle of the stack at 5000 K, held it at 3200 K for 4.5 ps, cooled it to 1400 K in 9 ps and then to 100 K, and relaxed it. r²SCAN in VASP at 420 eV (PAW, Γ point, dipole correction) then relaxed it for up to 12 steps, towards 0.12 eV/Å. Atoms tagged 0 stayed where the potentials put them, and those tagged 2 moved as one body. A threshold shift is the vacuum step of a blank, which is the same stack with a layer of HfO₂, less this stack's. The learned potential is poor for open 4f shells, so it melted Y in place of Gd, and only the DFT relaxation tells the two apart. There Gd is trivalent, with its 4f electrons held in the core, so their levels are left out of the gap. Our DFT code has no PAW file of Eu, Gd or Yb with 4f in the core, so VASP calculated these cells. The undoped ones are our DFT code's.", "check_against_measurements": "This method missed its check: for six elements, differences between mean shifts were 0.32 V off, where 0.25 was allowed and predicting no change gives 0.44. That supports a large change's direction, and not its size. The other quantities are unchecked. Measured with Gd alone, in other stacks: about −0.35 V from a cap of unknown dose, though +0.11 V without the gate's silicon overlayer (Caraveo-Frescas et al., Applied Physics Letters, 2012). No measured shift was compared for Nb.", "limits": "There is no silicon channel, gate metal or fixed charge, and the layer was put at the interface by hand. The potentials have no explicit long-range electrostatics. PET-MAD's energies favour large dipoles more than r²SCAN's do, so it probably exaggerates differences between layers. The slab's free faces can set its gap. The melt's height is fixed by an assumed volume for each oxide, which the added thickness mostly repeats.", "note": "This is one small glass. Its step scatters from glass to glass by 0.6 to 1.2 V, depending on the layer, so only the mean of many is a prediction. A state's shares are of its weight inside VASP's PAW spheres, and another division would give other shares.", "zero_of_the_shifts": "The blank only adds HfO₂ to HfO₂, which should shift nothing, yet its vacuum step lies 0.26 ± 0.05 V from that of the stack with no layer, for an unknown cause. So the zero of these shifts is unsure by about that much, and those from the blank were mostly more negative than the measured ones. This layer's mean shift is negative from the blank and positive from the stack with no layer, so the calculation doesn't show which way it moves a threshold.", "threshold_shift_of_all_cells_V": {"mean": -0.213, "standard_error": 0.074, "cells": 127, "mean_from_the_stack_with_no_layer": 0.05}, "r2SCAN": {"vacuum_step_hafnia_less_silica_eV": -2.464, "slab_gap_eV": 3.444, "highest_filled_state_shares": {"O": 0.96, "Si": 0.0, "Hf": 0.0, "Gd": 0.03, "Nb": 0.01}, "lowest_empty_state_shares": {"O": 0.13, "Si": 0.0, "Hf": 0.02, "Gd": 0.0, "Nb": 0.84}, "threshold_shift_V": 0.569, "largest_force_left_eV_per_angstrom": 0.176, "dopants": {"Gd": {"effective_coordination_number": 5.36, "oxygen_bond_angstrom": 2.31, "share_of_its_oxygens_on_Si": 0.21, "share_of_its_oxygens_on_Hf": 0.63}, "Nb": {"effective_coordination_number": 4.3, "oxygen_bond_angstrom": 1.94, "share_of_its_oxygens_on_Si": 0.19, "share_of_its_oxygens_on_Hf": 0.44}}, "Si_O_Si_bridges": 45, "oxygens_on_one_Si": 6, "O_O_bonds": 0}, "structure_from_the_learned_potentials": {"cell_angstrom": [10.5, 10.5, 30.0], "elements": "O O O O Si Si O Si Si Si Si O O Si O O O O Si O O O Si O O O Si Si O Si Si Si Si O O O O Si O O O Si O Si O O O O Si O O O O O O Si Si O Si O O O O O Si O O O O Si O O Hf O O O O O O O O O O O O O O Hf O Hf O Hf O O Hf O O O O O Hf Hf O Hf O O O O O Hf O Hf Hf Hf O Hf O Hf O Hf O O O O O O Hf Hf Hf O Hf O O O Hf Hf Hf O O O O Hf Hf O O O O O Gd O O Nb O O Nb Gd O Nb O O O Gd O Gd O O O Nb", "tags": "111001101011111101001001001001000101011101111011100000110100111010100101112111121122211222112212121121212222222112221212121211122212112121121112111111111111111111111111", "positions_angstrom": [[1.789, 3.658, 11.357], [0.621, 9.186, 16.157], [10.104, 6.167, 13.452], [1.158, 9.436, 7.563], [10.282, 9.322, 8.369], [6.166, 5.817, 12.689], [9.227, 0.931, 14.787], [3.871, 9.848, 6.877], [2.017, 2.893, 12.826], [7.702, 5.45, 6.829], [4.048, 0.109, 9.772], [2.779, 10.472, 10.786], [0.757, 6.107, 10.99], [8.734, 6.308, 14.314], [3.845, 7.127, 10.921], [8.513, 2.661, 12.962], [6.388, 6.367, 6.63], [9.805, 0.425, 12.199], [8.786, 3.986, 9.222], [4.925, 8.612, 6.707], [10.333, 4.24, 9.567], [4.45, 1.598, 9.199], [5.206, 7.167, 7.39], [7.971, 9.737, 10.876], [5.641, 7.363, 8.955], [8.546, 9.056, 5.789], [3.62, 7.519, 12.504], [4.771, 2.083, 7.686], [7.656, 3.997, 6.094], [1.218, 4.726, 10.248], [1.164, 9.407, 5.951], [3.706, 4.853, 8.286], [9.131, 0.048, 6.192], [4.76, 4.988, 9.523], [3.899, 6.18, 7.35], [7.973, 3.679, 10.573], [9.299, 10.493, 7.822], [7.335, 3.035, 11.914], [6.654, 10.031, 13.084], [5.359, 4.24, 15.596], [9.624, 7.906, 7.909], [9.539, 9.612, 11.293], [2.036, 7.244, 12.871], [6.644, 10.482, 11.538], [5.385, 10.082, 10.554], [0.422, 7.996, 5.543], [1.671, 10.003, 13.488], [6.348, 6.299, 11.165], [5.119, 6.451, 10.155], [3.931, 3.467, 7.454], [6.352, 2.299, 7.553], [4.395, 0.877, 6.642], [0.125, 0.099, 5.486], [2.744, 9.601, 5.693], [3.144, 9.485, 17.193], [9.668, 1.578, 13.335], [9.46, 7.758, 6.273], [10.07, 8.286, 12.091], [7.792, 2.586, 6.9], [8.871, 6.288, 6.053], [6.379, 4.181, 12.645], [6.639, 1.636, 11.491], [7.36, 6.553, 13.493], [8.246, 1.367, 5.91], [2.838, 10.454, 12.415], [8.867, 2.793, 8.111], [0.57, 2.36, 13.394], [2.251, 5.004, 8.984], [7.91, 5.144, 8.434], [0.511, 6.969, 12.335], [3.472, 9.816, 8.465], [10.438, 9.544, 9.943], [2.101, 2.33, 18.759], [3.329, 0.566, 15.31], [1.529, 9.516, 24.511], [5.908, 1.169, 15.669], [5.843, 9.607, 20.471], [8.789, 7.639, 15.299], [6.891, 6.018, 17.106], [6.771, 6.017, 24.514], [3.358, 0.684, 18.974], [8.734, 7.615, 18.628], [1.843, 7.765, 22.695], [9.586, 9.52, 24.462], [9.583, 6.024, 24.469], [3.029, 5.967, 17.087], [0.495, 2.64, 20.104], [5.624, 0.768, 24.083], [4.373, 4.275, 22.501], [8.215, 6.021, 22.992], [3.292, 9.479, 20.872], [4.804, 7.828, 20.489], [4.373, 0.768, 22.496], [7.099, 4.27, 22.699], [7.185, 5.974, 19.184], [7.098, 0.769, 22.698], [3.221, 6.024, 20.788], [4.329, 6.028, 24.46], [8.526, 4.328, 18.988], [2.863, 4.224, 19.01], [5.627, 4.269, 24.086], [4.729, 0.807, 20.447], [7.097, 7.769, 22.701], [4.491, 4.222, 20.365], [1.846, 0.768, 22.694], [9.626, 0.769, 22.508], [9.585, 2.519, 24.463], [6.772, 9.519, 24.514], [1.844, 4.271, 22.689], [2.961, 9.517, 22.978], [4.33, 9.52, 24.451], [9.93, 0.715, 20.372], [2.123, 9.514, 19.165], [0.381, 0.767, 24.089], [9.625, 4.271, 22.509], [5.623, 7.768, 24.087], [3.85, 2.385, 17.277], [0.381, 4.268, 24.09], [8.509, 6.138, 20.859], [0.379, 7.766, 24.093], [0.6, 9.503, 20.662], [1.528, 6.014, 24.513], [8.559, 9.474, 20.61], [1.528, 2.521, 24.506], [5.749, 5.972, 20.634], [3.269, 2.489, 20.839], [7.25, 2.593, 19.161], [2.964, 6.019, 22.981], [8.213, 9.519, 22.99], [4.331, 2.52, 24.45], [9.832, 4.256, 20.464], [6.772, 2.519, 24.51], [8.512, 2.516, 20.887], [6.016, 0.891, 18.61], [8.216, 2.519, 22.989], [9.903, 7.814, 20.341], [2.962, 2.52, 22.976], [5.8, 2.536, 20.629], [4.741, 6.493, 13.219], [9.626, 7.766, 22.508], [0.48, 5.868, 20.1], [2.168, 6.152, 18.926], [7.187, 9.605, 18.619], [4.373, 7.767, 22.498], [1.122, 2.735, 17.083], [0.077, 6.263, 16.82], [7.76, 2.762, 17.057], [3.861, 9.147, 12.686], [4.518, 7.618, 16.96], [5.892, 9.421, 16.876], [2.608, 3.87, 13.94], [4.583, 0.705, 16.786], [8.417, 4.901, 15.094], [0.833, 7.95, 18.667], [9.887, 7.857, 16.939], [3.06, 4.021, 15.982], [3.0, 1.566, 12.672], [7.015, 4.354, 16.272], [8.557, 9.755, 17.054], [6.137, 7.759, 18.856], [0.76, 0.544, 18.655], [9.8, 1.317, 16.927], [3.391, 8.031, 15.088], [7.327, 10.06, 15.089], [3.454, 7.769, 18.974], [5.949, 4.244, 18.78], [8.607, 0.986, 18.879], [2.304, 9.46, 15.257]]}, "structure_after_r2SCAN": {"cell_angstrom": [10.5, 10.5, 30.0], "elements": "O O O O Si Si O Si Si Si Si O O Si O O O O Si O O O Si O O O Si Si O Si Si Si Si O O O O Si O O O Si O Si O O O O Si O O O O O O Si Si O Si O O O O O Si O O O O Si O O Hf O O O O O O O O O O O O O O Hf O Hf O Hf O O Hf O O O O O Hf Hf O Hf O O O O O Hf O Hf Hf Hf O Hf O Hf O Hf O O O O O O Hf Hf Hf O Hf O O O Hf Hf Hf O O O O Hf Hf O O O O O Gd O O Nb O O Nb Gd O Nb O O O Gd O Gd O O O Nb", "tags": "111001101011111101001001001001000101011101111011100000110100111010100101112111121122211222112212121121212222222112221212121211122212112121121112111111111111111111111111", "positions_angstrom": [[1.828, 3.666, 11.282], [1.065, 9.146, 15.979], [10.22, 6.121, 13.405], [1.158, 9.436, 7.563], [10.282, 9.322, 8.369], [6.29, 5.758, 12.673], [9.455, 0.927, 14.698], [3.871, 9.848, 6.877], [2.15, 2.951, 12.73], [7.702, 5.45, 6.829], [4.099, 0.09, 9.761], [2.854, 10.402, 10.8], [0.894, 6.16, 10.999], [8.883, 6.267, 14.31], [3.949, 7.193, 10.993], [8.676, 2.686, 12.907], [6.388, 6.367, 6.63], [9.929, 0.466, 12.117], [8.786, 3.986, 9.222], [4.925, 8.612, 6.707], [10.308, 4.31, 9.611], [4.45, 1.598, 9.199], [5.206, 7.167, 7.39], [8.058, 9.711, 10.884], [5.641, 7.363, 8.955], [8.546, 9.056, 5.789], [3.737, 7.494, 12.592], [4.771, 2.083, 7.686], [7.656, 3.997, 6.094], [1.229, 4.761, 10.228], [1.164, 9.407, 5.951], [3.706, 4.853, 8.286], [9.131, 0.048, 6.192], [4.743, 5.006, 9.545], [3.899, 6.18, 7.35], [7.965, 3.621, 10.546], [9.299, 10.493, 7.822], [7.419, 2.986, 11.921], [6.752, 9.899, 13.078], [5.612, 4.247, 15.539], [9.624, 7.906, 7.909], [9.633, 9.611, 11.286], [2.132, 7.272, 12.967], [6.718, 10.42, 11.553], [5.438, 10.074, 10.566], [0.422, 7.996, 5.543], [1.749, 10.147, 13.5], [6.43, 6.258, 11.148], [5.167, 6.454, 10.176], [3.931, 3.467, 7.454], [6.352, 2.299, 7.553], [4.395, 0.877, 6.642], [0.125, 0.099, 5.486], [2.744, 9.601, 5.693], [3.496, 9.519, 17.003], [9.843, 1.611, 13.256], [9.46, 7.758, 6.273], [10.19, 8.322, 12.14], [7.792, 2.586, 6.9], [8.871, 6.288, 6.053], [6.476, 4.128, 12.652], [6.726, 1.568, 11.584], [7.485, 6.476, 13.506], [8.246, 1.367, 5.91], [2.904, 10.52, 12.41], [8.867, 2.793, 8.111], [0.734, 2.404, 13.363], [2.251, 5.004, 8.984], [7.91, 5.144, 8.434], [0.624, 6.99, 12.349], [3.472, 9.816, 8.465], [10.501, 9.513, 9.935], [2.611, 2.342, 18.611], [3.896, 0.432, 15.023], [2.105, 9.544, 24.356], [6.386, 1.185, 15.6], [6.367, 9.693, 20.414], [9.004, 7.637, 15.242], [7.101, 6.141, 17.026], [7.347, 6.046, 24.359], [3.91, 0.687, 18.809], [9.338, 7.456, 18.494], [2.419, 7.794, 22.539], [10.162, 9.549, 24.306], [10.159, 6.054, 24.314], [3.458, 5.984, 17.047], [1.013, 2.663, 19.974], [6.2, 0.797, 23.928], [4.949, 4.304, 22.346], [8.791, 6.05, 22.837], [3.829, 9.505, 20.718], [5.375, 7.896, 20.354], [4.949, 0.797, 22.341], [7.675, 4.299, 22.543], [7.739, 6.03, 19.03], [7.674, 0.798, 22.543], [3.778, 6.066, 20.683], [4.905, 6.056, 24.304], [9.039, 4.369, 18.844], [3.391, 4.235, 18.933], [6.203, 4.298, 23.931], [5.253, 0.867, 20.301], [7.673, 7.798, 22.546], [5.023, 4.243, 20.218], [2.422, 0.797, 22.539], [10.202, 0.798, 22.353], [10.161, 2.548, 24.308], [7.348, 9.548, 24.359], [2.42, 4.3, 22.534], [3.537, 9.546, 22.823], [4.906, 9.549, 24.296], [10.506, 0.729, 20.226], [2.655, 9.525, 18.993], [0.957, 0.796, 23.934], [10.201, 4.3, 22.354], [6.199, 7.797, 23.932], [4.162, 2.378, 17.066], [0.957, 4.297, 23.935], [9.047, 6.152, 20.736], [0.955, 7.795, 23.937], [1.136, 9.51, 20.496], [2.104, 6.043, 24.357], [9.111, 9.477, 20.426], [2.104, 2.55, 24.35], [6.26, 5.954, 20.402], [3.802, 2.484, 20.696], [7.794, 2.606, 19.055], [3.54, 6.048, 22.826], [8.789, 9.548, 22.835], [4.907, 2.549, 24.295], [10.351, 4.276, 20.315], [7.348, 2.548, 24.355], [9.051, 2.566, 20.76], [6.548, 0.96, 18.557], [8.792, 2.548, 22.834], [10.454, 7.804, 20.182], [3.538, 2.549, 22.821], [6.319, 2.624, 20.502], [4.863, 6.411, 13.203], [10.202, 7.795, 22.353], [1.021, 5.868, 19.99], [2.726, 6.199, 18.875], [7.694, 9.717, 18.571], [4.949, 7.796, 22.343], [1.54, 2.829, 17.013], [0.584, 6.256, 16.452], [8.216, 2.717, 16.989], [3.884, 9.166, 12.849], [5.102, 7.488, 16.804], [6.29, 9.454, 16.883], [2.78, 3.949, 13.798], [4.976, 0.68, 16.633], [8.636, 4.906, 15.175], [1.402, 7.918, 18.546], [10.355, 7.829, 16.747], [3.264, 4.099, 15.849], [3.135, 1.635, 12.567], [7.22, 4.309, 16.358], [9.017, 9.737, 17.016], [6.817, 7.864, 18.884], [1.312, 0.578, 18.532], [10.21, 1.38, 16.774], [3.863, 7.841, 15.009], [7.703, 9.94, 15.003], [4.056, 7.806, 18.831], [6.49, 4.202, 18.516], [9.143, 1.019, 18.789], [2.792, 9.345, 15.034]]}, "run_times": ["melt and quench of 2 cells with the learned potential PET-MAD, 64 runs (168 atoms): 2,176 to 6,065 s each on 4 vCPUs (AMD EPYC, Intel Xeon).", "r²SCAN relaxation in VASP, 128 runs (168 atoms): 936 to 8,833 s each on 16 vCPUs (AMD EPYC, Intel Xeon).", "HSE06 single point in VASP, 4 runs (168 atoms): 1,689 to 2,091 s each on 16 vCPUs (AMD EPYC)."]}